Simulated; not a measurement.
{"title": "SF₆ breaking its S–F bond, on bare diamond(100), with symmetric dimers (2×1)", "sort": "an etchant's dissociation", "process": "chemical etching, by neutral molecules or atoms in a vacuum, with no ions, light or solvent", "equation": "the surface + SF₆(g) → F (on 1 C) + SF₅ (on 1 C)", "notation": "A star marks an atom that is bound to the rest of the solid, a dot a dangling bond, and (g) one molecule or atom in the gas.", "surface": "bare diamond(100), with symmetric dimers (2×1).", "molecules": ["SF₆, sulfur hexafluoride"], "series": [{"series": "A molecule breaks one of its bonds on a bare surface (the surface: bare diamond(100), with symmetric dimers (2×1))", "what_changes": "the etchant", "here": "SF₆"}, {"series": "A molecule breaks one of its bonds on a bare surface (the etchant: SF₆)", "what_changes": "the surface and its site", "here": "bare diamond(100), with symmetric dimers (2×1)"}], "method": {"slab": "The slab was cut from the bulk crystal, with 8 atomic layers and a back of H-ended dimers. The lowest 3 layers and their H are held. For this record DFT relaxed all but the 64 held atoms of the slab's 144 (C₁₂₈H₁₆), in a periodic cell of 10.06 by 10.06 Å at 90° (1.01 nm²) that is 25 Å high. The cell's sides and the held atoms' places were set beforehand, with our DFT code, another plane-wave PAW code.", "dft": "Plane-wave PAW DFT in VASP 6.6.1, with a cutoff of 500 eV, a 2×2 mesh of k-points shifted from Γ by 0.5 and 0.5 of a step, Gaussian smearing of 0.01 eV and a dipole correction. Each gas is one molecule in a box, at the same cutoff. The PAW datasets are VASP's C_GW_new, F_GW_new, H_GW and S_h, whose projectors are applied in real space on slabs. Structures were converged on r²SCAN+rVV10's own forces, to 0.03 eV/Å unless a doubt says otherwise, by our optimiser, in which a learned potential only chooses the next point. Each energy is then a single point from a fresh start, with its total moment held at a whole number. Where a closed shell on a slab had orbitals that polarise easily, or a narrow gap, a start with opposed moments was tried too, and a triplet if that won, if the gap was narrow or, in r²SCAN+rVV10, if one atom had filled and empty levels close together. A molecule with a small gap was tried at other total moments. Other methods began from r²SCAN+rVV10's moments, and on a slab kept an open shell's total. The lowest state is given, and that search can miss a lower one. The values in HSE06-D3(BJ), rev-vdW-DF2 and RPBE are such single points on r²SCAN+rVV10's structures, and not those methods' own minima or saddles. RPBE has no dispersion term, so can put a state that dispersion binds, as it does a large adsorbed molecule, far too high. Short launches in RPBE start each run, seed its spins, and print the charges of r²SCAN+rVV10's orbitals, which they then hold still. Their energies and forces, of which VASP can warn, aren't used. HSE06's exact exchange is on VASP's coarser grid (PRECFOCK = Fast), which by an estimate puts about 1% of such cases off by 0.02 to 0.05 eV, or over 10% of a small value.", "search": "Paths were searched with the potential PET-MAD (PET-MAD-S 1.6, learned from r²SCAN without spin), with D3(BJ) added. From 5 choices of reacting atoms it relaxed 104 poses with the bonds half made, tried to climb from 16 of them to saddles, and drove the bonds from 10 other starts, and found 17 paths, repeats included. The choices were of these sorts: with only F drawn to C; with F drawn to C and S to C. 3 of the lowest paths were then tried in DFT. The record gives one that runs downhill from the gas if there is one, and otherwise the lowest, preferring those without side reactions. Each saddle has a negative curvature in DFT, and was followed down on both sides. A lower path, or another reaction altogether, may exist. Any barrier between the gas and the path's start wasn't searched for in DFT. Beside those counts, a second search from 33 new starts, with another learned potential, offered DFT one further path. The path that is given came from it. The lowest product was sought from poses of the whole gas, and then by 165 relaxations in another learned potential, with the fragments set down at random sites or as in like cases' products. DFT relaxed 2 of the forms that those searches gave. The times that are listed leave out those searches' runs on the potentials.", "zero_point_terms": "They are harmonic, from the vibrations of 11 atoms at and around the reacting bonds, with all the others held. DFT's are from central differences of 0.03 Å, which soften the turning of an X–H, so that a free H₂'s or HF's reads up to about 200i cm⁻¹. "}, "known_errors": ["This sort of step hasn't been checked against measurements. Where 17 saddles from the same search were set against experiments, mostly for small molecules on silicon and metals, r²SCAN+rVV10's energy from the gas was off by 0.38 eV on average (70% of their mean size), and too low in 16. These checks, and any counts of repeated searches, are from calculations in our DFT code, another code. The quickest 26 of 28 steps that were searched afresh in both codes had the same sort of outcome, though in one a search found only a part of the path. Their r²SCAN+rVV10 barriers and other energies differed by a mean 0.018 eV (under 2%), and by at most 0.05 eV but for two reaction energies (0.13 and 0.28 eV), whose searches probably found different products. The other 2 weren't compared.", "In a random 44 steps with a whole barrier, a harder search from another seed moved that by a mean 0.04 eV (3%), and lowered no highest saddle by over 0.05 eV, but in two it found only a barrier 0.3 or 0.5 eV (5 or 48%) higher. Of eight with a partial or stray path, it lowered one by 1.05 eV (75% of those barriers' mean). Of 11 with no barrier, it gave a saddle in one. ", "Energies are electronic ones, extrapolated to no smearing, with no zero-point, thermal or entropy terms and no spin–orbit coupling. They hold for this slab and coverage, and the slab's size wasn't varied for this case.", "The usual search tries only some starts, at nearby pairs of sites, so for a dissociation it can miss a much easier route, such as an attack from another side or by a farther atom."], "doubts": ["Some of these results are doubtful; see the notes after them."], "reacting_bonds": {"mechanism_searched": "One S–F bond parts. The halves were drawn towards open atoms of the surface, but are free to end anywhere, or to part further.", "site_and_mechanism": "with only F drawn to C", "bonds_to_break": ["F146–S145"], "pairs_that_the_search_drew_together": ["C113–F146"]}, "outcome": "One saddle was found on the path. The lowest product found with no other bond of the gas parted is another form of F (on 1 C) + SF₅ (on 1 C).", "values": [{"quantity": "barrier", "definition": "The energy of the saddle less that of the path's start.", "eV": {"r²SCAN+rVV10": 0.93, "HSE06-D3(BJ)": 1.3, "rev-vdW-DF2": 0.73, "RPBE": 0.84}, "agreement": "The slab's 3 methods with dispersion span 0.57 eV, or 61% of r²SCAN+rVV10's value.", "zero_point_term_to_add_eV": {"r²SCAN+rVV10": -0.1}}, {"quantity": "saddle's energy from the gas", "definition": "The energy of the saddle less that of the reactants apart. It's negative where the saddle lies below the gas's level.", "eV": {"r²SCAN+rVV10": 0.65, "HSE06-D3(BJ)": 1.09, "rev-vdW-DF2": 0.52, "RPBE": 0.97}, "agreement": "The slab's 3 methods with dispersion agree on the sign, and span 0.57 eV, or 88% of r²SCAN+rVV10's value. RPBE, without dispersion, has the same sign as r²SCAN+rVV10.", "zero_point_term_to_add_eV": {"r²SCAN+rVV10": -0.08}}, {"quantity": "reverse barrier", "definition": "The energy of the saddle less that of the path's end.", "eV": {"r²SCAN+rVV10": 2.59, "HSE06-D3(BJ)": 2.76, "rev-vdW-DF2": 1.93, "RPBE": 1.33}, "agreement": "The slab's 3 methods with dispersion span 0.83 eV, or 32% of r²SCAN+rVV10's value.", "zero_point_term_to_add_eV": {"r²SCAN+rVV10": -0.12}}, {"quantity": "largest rise", "definition": "Each method's own largest rise from one state to a later one, between the reactants and the products, among the states that it calculated. In r²SCAN+rVV10 it's from the path's start to the saddle.", "eV": {"r²SCAN+rVV10": 0.93, "HSE06-D3(BJ)": 1.3, "rev-vdW-DF2": 0.73, "RPBE": 0.97}, "agreement": "The slab's 3 methods with dispersion span 0.57 eV, or 61% of r²SCAN+rVV10's value.", "zero_point_term_to_add_eV": {"r²SCAN+rVV10": -0.1}}, {"quantity": "adsorption energy", "definition": "The energy of the path's start less that of the reactants apart. It's negative where the gas binds, before it reacts. Only places near the reacting sites were searched.", "eV": {"r²SCAN+rVV10": -0.28, "HSE06-D3(BJ)": -0.21, "rev-vdW-DF2": -0.21, "RPBE": 0.13}, "agreement": "The slab's 3 methods with dispersion agree on the sign, and span 0.07 eV, or 25% of r²SCAN+rVV10's value. RPBE, without dispersion, has the opposite sign to r²SCAN+rVV10.", "zero_point_term_to_add_eV": {"r²SCAN+rVV10": 0.02}}, {"quantity": "reaction energy", "definition": "The energy of the path's end less that of the reactants apart. It's negative where the step releases energy. The product is the minimum in which this path ends, and may not be the lowest.", "eV": {"r²SCAN+rVV10": -1.93, "HSE06-D3(BJ)": -1.66, "rev-vdW-DF2": -1.41, "RPBE": -0.36}, "agreement": "The slab's 3 methods with dispersion agree on the sign, and span 0.52 eV, or 27% of r²SCAN+rVV10's value. RPBE, without dispersion, has the same sign as r²SCAN+rVV10.", "zero_point_term_to_add_eV": {"r²SCAN+rVV10": 0.04}}, {"quantity": "reaction energy to the lowest product found", "definition": "The energy of the same bond's splitting, to the lowest product of a separate search over sites and conformers, which a learned potential proposed and DFT relaxed. No path to that product was calculated. This case's series take this value. In it S145 is bonded to F151, F147, F149, F150, F148 and C116; F146 is bonded to C113.", "eV": {"r²SCAN+rVV10": -2.87, "HSE06-D3(BJ)": -2.67, "rev-vdW-DF2": -2.72, "RPBE": -1.44}, "agreement": "The slab's 3 methods with dispersion agree on the sign, and span 0.20 eV, or 7% of r²SCAN+rVV10's value. RPBE, without dispersion, has the same sign as r²SCAN+rVV10."}], "rate_constants": {"about": "log₁₀ of rates in s⁻¹ over one saddle at one site, by harmonic transition-state theory. Each takes its method's energies, and r²SCAN+rVV10's quantum vibrations of the atoms that the zero-point terms cover, with those under 50 cm⁻¹ raised to that. The spread is that of the methods with dispersion. It isn't the whole error, since tunnelling, other paths, anharmonic motion and the other atoms' entropy are left out. None is given where a barrier is too low for the theory, or from a molecule that the method binds by under 3kT. They haven't been checked against measurements, and aren't rates of growth or etching.", "tables": [{"of": "From the gas over the saddle. It's for a free site and an ideal gas at 1 Torr, and holds while adsorbed molecules mostly desorb again. None is given where they would mostly fill the site.", "rates": [{"celsius": 25, "log10_per_second": {"r²SCAN+rVV10": -8.0, "HSE06-D3(BJ)": -15.4, "rev-vdW-DF2": -5.7, "RPBE": -13.3}, "spread_in_decades": 9.7}, {"celsius": 250, "log10_per_second": {"r²SCAN+rVV10": -3.1, "HSE06-D3(BJ)": -7.4, "rev-vdW-DF2": -1.8, "RPBE": -6.2}, "spread_in_decades": 5.6}, {"celsius": 600, "log10_per_second": {"r²SCAN+rVV10": -0.3, "HSE06-D3(BJ)": -2.8, "rev-vdW-DF2": 0.5, "RPBE": -2.1}, "spread_in_decades": 3.3}]}, {"of": "From the path's start over the saddle. The molecule can desorb instead, so this doesn't rank gases by how readily they react.", "rates": [{"celsius": 25, "log10_per_second": {"r²SCAN+rVV10": -1.5, "HSE06-D3(BJ)": -7.7, "rev-vdW-DF2": 1.8, "RPBE": null}, "spread_in_decades": 9.5}, {"celsius": 250, "log10_per_second": {"r²SCAN+rVV10": 4.8, "HSE06-D3(BJ)": 1.2, "rev-vdW-DF2": 6.7, "RPBE": null}, "spread_in_decades": 5.5}, {"celsius": 600, "log10_per_second": {"r²SCAN+rVV10": 8.2, "HSE06-D3(BJ)": null, "rev-vdW-DF2": null, "RPBE": null}}]}, {"of": "Backwards from the path's end over the saddle. ", "rates": [{"celsius": 25, "log10_per_second": {"r²SCAN+rVV10": -27.5, "HSE06-D3(BJ)": -30.3, "rev-vdW-DF2": -16.3, "RPBE": -6.2}, "spread_in_decades": 14.0}, {"celsius": 250, "log10_per_second": {"r²SCAN+rVV10": -9.0, "HSE06-D3(BJ)": -10.7, "rev-vdW-DF2": -2.6, "RPBE": 3.1}, "spread_in_decades": 8.1}, {"celsius": 600, "log10_per_second": {"r²SCAN+rVV10": 0.8, "HSE06-D3(BJ)": -0.1, "rev-vdW-DF2": 4.7, "RPBE": 8.1}, "spread_in_decades": 4.8}]}]}, "notes": ["In rev-vdW-DF2 the atoms' moments differ much from r²SCAN+rVV10's in the surface before the step, the path's start, the saddle and the path's end.", "In RPBE the atoms' moments differ much from r²SCAN+rVV10's in the surface before the step, the path's start, the saddle and the path's end."], "states": {"about": "All of these are r²SCAN+rVV10's, unless a key names another method. An atom's number is its place in the cell, and a bonded neighbour is any atom within about 1.3 times the sum of the covalent radii, which at a saddle can be a mere contact. Energies count from the surface before the step, with any arriving gas far away. An imaginary wavenumber is from DFT's curvature along a direction that the optimiser's model gave, so its size is roughly a lower limit. Stiff vibrations are the harmonic ones above 1300 cm⁻¹, of the atoms around the reacting bonds alone. An atom's moment is that within its Voronoi cell. A slab's gap and edges are those of the whole thin slab at its k-points, surface states and underside included, so they aren't the material's own. Those points omit Γ, so they can overstate even the slab's gap, and serve only to compare states. Where a molecule has no bound empty level, its LUMO is a state of its box. The dipole is the whole cell's, and is positive where its positive end is on top. Bader's charges are from VASP's smooth valence density, in basins that critic2 found, and in tests lay up to 0.23 e from those of our DFT code (about 6% of Si's, and 10% of H's). Bader's charges are left out where their basins were doubtful, and on a slab with covalent bonds between like atoms, where their signs can mislead. Hirshfeld's are on another scale, and are usually several times smaller. ", "in_order": [{"state": "the surface before the step", "is": "a minimum", "bonded_neighbours_Å": {"C113": "C116 1.39, C102 1.51, C98 1.51"}, "bader_charges_e": {"C113": -0.01}, "hirshfeld_charges_e": {"C113": -0.02}, "moments_muB": {"cell": 0.0, "C128": -0.36, "C125": 0.36, "C122": 0.35, "C127": -0.35}, "gap_eV": {"r²SCAN+rVV10": 1.83, "HSE06-D3(BJ)": 2.64}, "band_edges_from_the_vacuum_eV": {"r²SCAN+rVV10": {"highest_filled": -5.95, "lowest_empty": -4.12}, "HSE06-D3(BJ)": {"highest_filled": -6.36, "lowest_empty": -3.73}}, "dipole_e_Å": -1.47}, {"state": "the arriving gas", "is": "a molecule of SF₆", "lengths_Å": {"F146–S145": 1.57}, "bonded_neighbours_Å": {"S145": "F148 1.57, F149 1.57, F150 1.57, F151 1.57, F147 1.57, F146 1.57", "F146": "S145 1.57"}, "bader_charges_e": {"S145": 3.95, "F146": -0.66}, "hirshfeld_charges_e": {"S145": 0.63, "F146": -0.1}, "homo_lumo_gap_eV": {"r²SCAN+rVV10": 8.13, "HSE06-D3(BJ)": 9.95}}, {"state": "the path's start", "is": "a minimum", "energy_eV": -0.28, "lengths_Å": {"F146–S145": 1.58, "C113–F146": 3.14}, "stiff_vibrations_per_cm": [1367], "bonded_neighbours_Å": {"C113": "C116 1.39, C98 1.51, C102 1.51", "S145": "F151 1.57, F150 1.57, F147 1.57, F148 1.57, F149 1.58, F146 1.58", "F146": "S145 1.58"}, "bader_charges_e": {"C113": 0.0, "S145": 3.94, "F146": -0.68, "sum over the atoms from the gas": -0.03}, "hirshfeld_charges_e": {"C113": -0.02, "S145": 0.63, "F146": -0.1}, "moments_muB": {"cell": 0.0, "C121": -0.36, "C124": 0.36, "C123": 0.35, "C122": -0.35}, "gap_eV": {"r²SCAN+rVV10": 1.82, "HSE06-D3(BJ)": 2.61}, "dipole_e_Å": -1.43}, {"state": "the saddle", "is": "a saddle", "energy_eV": 0.65, "lengths_Å": {"F146–S145": 1.92, "C113–F146": 1.82}, "imaginary_wavenumber_per_cm": 627, "bonded_neighbours_Å": {"C113": "C116 1.46, C102 1.50, C98 1.50", "S145": "F151 1.56, F147 1.60, F148 1.60, F150 1.61, F149 1.61, F146 1.92", "F146": "S145 1.92"}, "bader_charges_e": {"C113": 0.14, "S145": 3.36, "F146": -0.53, "sum over the atoms from the gas": -0.35}, "hirshfeld_charges_e": {"C113": 0.05, "S145": 0.59, "F146": -0.15}, "moments_muB": {"cell": 0.0, "C116": 0.62, "C115": 0.37, "C119": 0.36, "C114": -0.36}, "gap_eV": {"r²SCAN+rVV10": 1.45, "HSE06-D3(BJ)": 2.0}, "dipole_e_Å": -1.66}, {"state": "the path's end", "is": "a minimum", "energy_eV": -1.93, "lengths_Å": {"F146–S145": 3.14, "C113–F146": 1.36}, "bonded_neighbours_Å": {"C113": "F146 1.36, C102 1.54, C98 1.54, C116 1.55", "S145": "F151 1.58, F148 1.60, F147 1.60, F150 1.61, F149 1.61, C114 1.92", "F146": "C113 1.36"}, "hirshfeld_charges_e": {"C113": 0.09, "S145": 0.56, "F146": -0.1}, "moments_muB": {"cell": 0.0, "C116": 0.76, "C115": -0.72, "C122": -0.39, "C123": 0.39}, "gap_eV": {"r²SCAN+rVV10": 1.95, "HSE06-D3(BJ)": 2.74}, "dipole_e_Å": -1.73, "other_bonds_since_the_reactants": "C114–S145 formed"}]}, "structures": {"about": "Positions in Å of the reacting groups and the atoms that hold them, with the vacuum along +z. The minima and saddles are r²SCAN+rVV10's. The slab is periodic in its plane, so two bonded atoms may be printed a cell apart.", "the path's start": "C98 6.29 8.74 12.35; C102 8.80 8.74 12.35; C113 7.55 8.26 13.03; C114 7.55 11.91 13.01; C116 7.55 6.87 13.01; S145 6.57 10.55 16.68; F146 6.15 9.93 15.29; F147 6.96 9.12 17.20; F148 5.10 10.34 17.21; F149 8.03 10.75 16.14; F150 6.18 11.98 16.15; F151 6.98 11.17 18.06", "the saddle": "C98 6.30 8.75 12.34; C102 8.80 8.75 12.34; C113 7.55 8.29 13.04; C114 7.55 11.91 13.01; C116 7.55 6.83 13.03; S145 7.55 9.92 16.41; F146 7.55 9.01 14.72; F147 8.69 8.92 16.92; F148 6.42 8.91 16.93; F149 8.68 10.91 15.83; F150 6.40 10.90 15.84; F151 7.55 10.68 17.77", "the path's end": "C98 6.30 8.73 12.36; C102 8.79 8.73 12.36; C113 7.55 8.27 13.15; C114 7.55 11.90 13.19; C116 7.55 6.73 13.01; S145 7.55 11.63 15.09; F146 7.55 8.55 14.48; F147 8.71 10.54 14.99; F148 6.38 10.54 14.99; F149 8.67 12.76 15.30; F150 6.43 12.76 15.30; F151 7.55 11.41 16.66"}, "notes_on_the_results": {"doubts": ["In r²SCAN+rVV10 this slab is slightly lower with weak magnetic moments, which may be an artefact of the functional.", "The single point of the saddle has a force of 0.14 eV/Å, where the run that made its structure had 0.02."]}, "run_times": ["search for the step's paths with the learned potential PET-MAD and D3(BJ) (151 atoms): 2,129 s on 16 vCPUs (AMD EPYC).", "starts for a second search with the learned potential PET-MAD and D3(BJ) (151 atoms): 471 s on 8 vCPUs (AMD EPYC).", "searches for saddles and their ends with a learned potential, and not DFT (151 atoms): 45 s on one shared H100.", "single points on a second search's paths with the learned potential PET-MAD and D3(BJ) (151 atoms): 54 s on 4 vCPUs (AMD EPYC).", "r²SCAN+rVV10 relaxation in VASP, with the learned potential PET-MAD choosing the steps, 7 runs (144 to 151 atoms): 421 to 5,276 s each on 32 vCPUs (AMD EPYC, Intel Xeon).", "r²SCAN+rVV10 single point in VASP, after a rough start in RPBE, 10 runs (144 to 151 atoms): 1,417 to 5,355 s each on 32 vCPUs (AMD EPYC, Intel Xeon).", "r²SCAN+rVV10 relaxation of a molecule in VASP, with the learned potential PET-MAD choosing the steps (7 atoms): 392 s on 8 vCPUs (AMD EPYC).", "r²SCAN+rVV10 single point of a molecule in VASP, after a rough start in RPBE (7 atoms): 112 s on 8 vCPUs (AMD EPYC).", "r²SCAN+rVV10 search for saddles and their ends in VASP, with the learned potential PET-MAD choosing the steps (151 atoms): 64,519 s on 32 vCPUs (AMD EPYC).", "rev-vdW-DF2 single point in VASP, after a rough start in RPBE, 5 runs (144 to 151 atoms): 560 to 1,036 s each on 32 vCPUs (AMD EPYC, Intel Xeon).", "RPBE single point in VASP, after a rough start in RPBE, 5 runs (144 to 151 atoms): 413 to 893 s each on 32 vCPUs (AMD EPYC, Intel Xeon).", "HSE06-D3(BJ) single point in VASP, after a rough start in RPBE, 5 runs (144 to 151 atoms): 4,555 to 11,445 s each on 32 vCPUs (AMD EPYC, Intel Xeon).", "rev-vdW-DF2 single point of a molecule in VASP, after a rough start in RPBE (7 atoms): 43 s on 8 vCPUs (AMD EPYC).", "RPBE single point of a molecule in VASP, after a rough start in RPBE (7 atoms): 21 s on 8 vCPUs (AMD EPYC).", "HSE06-D3(BJ) single point of a molecule in VASP, after a rough start in RPBE (7 atoms): 34 s on 8 vCPUs (Intel Xeon).", "r²SCAN+rVV10 force constants by finite differences in VASP, 4 runs (144 to 151 atoms): 6,154 to 19,574 s each on 32 vCPUs (AMD EPYC, Intel Xeon).", "r²SCAN+rVV10 force constants by finite differences in VASP (7 atoms): 1,352 s on 8 vCPUs (Intel Xeon)."]}